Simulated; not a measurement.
{"formula": "InGaP2", "space_group": "I-42d", "property": "doping limits", "method": {"name": "r²SCAN supercells of the charged native defects, at one k-point, corrected for their size, and set against HSE06's band edges", "program": "VASP 6.6.1, with our DFT code for the band edges and the permittivity, and pydefect 0.10.1 for the correction", "known_error": "Where two crystals' limits differed by 0.75 eV or more, the one with the lower value had reached the higher measured carrier density in 26 of 26 p-type pairs, mostly against three oxides, and 36 of 47 n-type ones, and in wide gaps the limits can be too hopeful by 0.7 eV or more."}, "notes": ["The limits are from vacancies of In, Ga and P; interstitial In, Ga and P; the antisites P on Ga, P on In, Ga on P, Ga on In, In on P and In on Ga. Net charges are in brackets, with any spin. With its electrons paired, each is taken at its usual charges, or, if it has none, at growing charges of both signs, up to one that is too great for it, and beyond 4 only as far as its ions' full charges lead. Unpaired electrons are tried where one of those states has a level for them. A listed state needn't be the defect's stable one anywhere in the gap, and at a high charge may include carriers that the host traps beside it. The supercell has 48 atoms, and its images lie 10.6 Å apart. There, at one mean-value k-point, away from Γ, VASP relaxed 55 defect structures with PBEsol, and then, with r²SCAN, each defect's best at each charge that it held. A relaxation stops, often at its first step in the second functional, once it is predicted to gain under 4 meV more in the first or 8 meV in the second, and that gain is counted. One that runs out of steps may have up to 50 meV left. The size correction (after Kumagai and Oba) uses a static permittivity of 12.1 to 12.2 by axis.", "A limit is the Fermi level at which the first of these native defects costs nothing, and says nothing of whether a dopant dissolves or is shallow.", "The remaining notes are on the crystal's structure and ground state.", "The gap in r²SCAN is typically 20 to 30% too narrow, by our tests."], "caution": "The crystal's structure or ground state is in some doubt; see the notes after the results.", "values": {"host_band_gap_eV": 1.97, "p_type_limit_above_valence_band_eV": -0.45, "n_type_limit_below_conduction_band_eV": -0.34, "growth_for_these_limits": "the best for each doping"}, "structure": {"cell": {"a": 5.69, "c": 11.279}, "sites": [["In", "4a", 0, 0, 0], ["Ga", "4b", 0, 0, 0.5], ["P", "8d", 0.2771, 0.25, 0.125]], "relaxed_in": "r²SCAN", "starting_structure": "a calculated one from the Alexandria database"}, "ground_state": {"method": "r²SCAN", "program": "our DFT code", "energy_above_hull_meV_per_atom": 12, "magnetic_order": "none"}, "notes_on_the_results": {"notes": ["Aligned by the mean electrostatic potential, HSE06's valence-band top lies 0.25 eV below r²SCAN's, and its conduction-band bottom 0.13 eV above r²SCAN's, whose gap is 1.59 eV with the supercell's settings. The chemical potentials are bounded by the crystal's competing phases, calculated in our DFT code with r²SCAN at 0 K. Any lower form of its own formula is ignored. These energies put the crystal 12 meV per atom above its competing phases of other formulas, which is within the functional's error, so it is taken as level with them, which narrows the chemical potentials' range or fixes them.", "p-type limit: −0.45 eV, counted from the valence-band top into the gap, and so inside the band. Only with the Fermi level there would the P vacancy (3+) and P on Ga (2+) cost nothing. This is with chemical potentials, counted from the elements at 0 K, of −0.17 eV for In, −0.47 eV for Ga and −0.58 eV for P, in equilibrium with solid GaP from the Materials Project and solid InP from the Materials Project.", "In that growth, with the Fermi level at the valence-band top, the formation energies, in the order in which the donors would pin it, are 1.35 eV for the P vacancy (3+), 0.90 eV for P on Ga (2+), 1.50 eV for interstitial Ga (3+), 1.86 eV for interstitial In (3+), 1.36 eV for P on In (2+), 1.49 eV for the P vacancy (2+, spin 1/2), 1.71 eV for interstitial Ga (2+, spin 1/2), 3.16 eV for interstitial P (3+), 2.40 eV for interstitial In (2+, spin 1/2), 1.31 eV for the P vacancy (+), 3.08 eV for interstitial P (2+, spin 1/2), 1.95 eV for P on Ga (+, spin 1/2), 2.12 eV for P on In (+, spin 1/2), 2.26 eV for interstitial Ga (+), 2.81 eV for interstitial P (+) and 3.17 eV for interstitial In (+). Where a defect costs more at a greater charge, by these energies it never takes that charge with the Fermi level in the gap. Around the P vacancy (3+), its 2 nearest Ga (at first 2.37 Å away) move about 0.55 Å outwards, and its 2 nearest In (at first 2.55 Å away) move about 0.5 Å outwards.", "n-type limit: −0.34 eV, counted from the conduction-band bottom into the gap, and so inside the band. Only with the Fermi level there would the Ga vacancy (3−) and Ga on P (2−) cost nothing. This is with chemical potentials, counted from the elements at 0 K, of −0.10 eV for In, −0.40 eV for Ga and −0.65 eV for P, in equilibrium with solid GaP from the Materials Project and solid InP from the Materials Project.", "In that growth, with the Fermi level at the conduction-band bottom, the formation energies, in the order in which the acceptors would pin it, are 1.02 eV for the Ga vacancy (3−), 0.68 eV for Ga on P (2−), 1.10 eV for the In vacancy (3−), 1.82 eV for the P vacancy (3−), 2.52 eV for the P vacancy (4−, spin 1/2), 1.33 eV for In on P (2−), 1.72 eV for the P vacancy (2−, spin 1/2), 1.73 eV for the Ga vacancy (2−, spin 1/2), 1.85 eV for the In vacancy (2−, spin 1/2), 1.28 eV for Ga on P (−, spin 1/2), 1.67 eV for In on P (−, spin 1/2), 5.60 eV for interstitial P (3−), 1.92 eV for the P vacancy (−) and 3.20 eV for interstitial P (−). Where a defect costs more at a greater charge, by these energies it never takes that charge with the Fermi level in the gap. Around the Ga vacancy (3−), its 4 nearest P (at first 2.37 Å away) move about 0.15 Å inwards.", "Interstitial P (2−), Ga on In (2−), Ga on In (−), In on Ga (2−) and In on Ga (−) are left out, since each doesn't hold that charge here, and gives electrons to the conduction band or to distant atoms. Whether a defect holds a charge was tested only in PBEsol or r²SCAN, so a state that is left out might be held with the Fermi level between r²SCAN's band edge and HSE06's. The n-type limit lies beyond r²SCAN's own band edge, so such a state could pin the Fermi level sooner.", "The remaining notes are on the crystal's structure and ground state.", "Learned potentials relaxed some other structures of this formula and put them higher, and DFT didn't calculate them, so one may still be lower."]}, "run_times": {"this_property": ["Our DFT code, r²SCAN single point (8 atoms, 75 k-points): 7 s on 4 vCPUs (AMD EPYC).", "Our DFT code, HSE06 single point with band energies (8 atoms, 75 k-points, bands at 3 k-points): 41 s on 16 vCPUs (Intel Xeon).", "Our DFT code, r²SCAN single point with band energies (8 atoms, 5×5×5 k-mesh, bands at 4 k-points): 5 s on 4 vCPUs (AMD EPYC).", "Our DFT code, r²SCAN DFPT Γ-point phonons, permittivity and Born charges with their ground state (8 atoms, 75 k-points, 8×8×8 k-mesh for the density and further k-points of its own for the field's response): 34 s on 16 vCPUs (AMD EPYC).", "pydefect, finite-size charge corrections, 85 runs: 2 to 5 s each on 4 vCPUs, summing to 2.9 min.", "Its runs, timed or not, include those on the perfect crystal, and any on an element, but not those behind its hull of competing phases."]}}